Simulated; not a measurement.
{"formula": "PbSe", "space_group": "Fm-3m", "property": "the optical frequencies, with the atoms that move in each", "method": {"name": "lattice dynamics at Γ, starting from the crystal as relaxed in r²SCAN+D4", "program": "our DFT code", "run_in": "r²SCAN+D4", "as_run": ["Our DFT code calculated the vibrations at Γ from displacements in r²SCAN+D4, for the relaxed crystal."], "in_general": "The harmonic frequencies at the zone centre of the primitive cell are calculated in the ground state's own method and magnetic order, for a metal or an insulator. They leave out the longitudinal shift, anharmonicity and the rest of the zone, so they can't show that a crystal is stable. Against 15 or more crystals' measurements, r²SCAN's and HSE06's highest frequency was typically 2 or 3% off, more if soft. Our DFT code gives the force constants, or VASP the forces on displaced atoms, from which our own scripts take them. The scripts impose the crystal's symmetry and the acoustic sum rule, and find the modes."}, "notes": ["Our DFT code calculated the vibrations at Γ from displacements in r²SCAN+D4, for the relaxed crystal."], "structure": {"cell": {"a": 6.152}, "sites": [["Pb", "4a", 0, 0, 0], ["Se", "4b", 0.5, 0.5, 0.5]], "relaxed_in": "r²SCAN+D4", "starting_structure": "a measured one from the Crystallography Open Database"}, "values": {"lowest_optical_vibration_at_Γ_in_cm⁻¹": 38, "highest_vibration_at_Γ_without_the_longitudinal_shift_in_cm⁻¹": 38}, "notes_on_the_results": {"notes": ["Optical vibrations at Γ in cm⁻¹: 38 (×3). Its kinetic energy is 72% Se and 28% Pb. In a polar crystal these are the transverse frequencies.", "Each element's frequency in cm⁻¹, if one of its atoms moved in every primitive cell, all in step, with the other atoms held, as a root mean square over sites and directions: Pb 20 and Se 32. The root mean square of all the frequencies at Γ, with the three acoustic ones as zero, is 27 cm⁻¹."]}, "run_times": {"this_calculation": ["Our DFT code, r²SCAN+D4 finite-difference Γ-point phonons with their ground state (2 atoms, 9×9×9 k-mesh): 9 s on 4 vCPUs (Intel Xeon).", "Our DFT code, r²SCAN+D4 finite-difference Γ-point phonons with their ground state (2 atoms, 14×14×14 k-mesh): 39 s on 16 vCPUs (Intel Xeon).", "Together these used 11 vCPU-minutes."]}}